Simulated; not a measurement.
{"material": "amorphous ZrO₂", "defect": "O vacancy", "method": "These results are calculated by density functional theory, in the hybrid HSE06 unless a key names another functional. The film is modelled by 6 periodic cells, with no surface, which were chosen from 12 for a low energy and a wide gap. First the learned potential PET-MAD-S 1.6 quenched them from the melt at about 70 K/ps, with springs to keep hot anions from pairing. r²SCAN then aged each by keeping whichever of over 100 local disturbances lowered it, and r²SCAN+rVV10 relaxed it to zero stress. Plain r²SCAN then relaxed its atoms once more. Each site is a random O atom of a cell. The film only relaxes about the defect, and isn't melted or annealed with it. The search can move the defect by a bond or more, and to another place at each charge. Our plane-wave PAW DFT code relaxed each charge at fixed volume and spin, first in r²SCAN (500 eV) from distorted starts and from the neighbouring charges' structures, and then in HSE06 (450 eV) from the best of those, at Γ. Spin–orbit coupling and zero-point motion are left out. Charged cells have Kumagai and Oba's correction, and vertical levels that of Gake et al., both in our own code, with the film's dielectric constants from perturbation theory in r²SCAN, at Γ in one to three of its cells.", "known_error": "In our tests, mostly on vacancies, H and main-group guests in oxides and nitrides, a site's thermodynamic level in HSE06 moved by 0.05 eV in VASP at the same structures (root mean square), by 0.2 in a cell four times as large, and by 0.2 with 60% more starts, which moved a mean of six sites by 0.1. Most hardly moved, and a few by 1 eV or more. Those starts moved HSE06's vertical levels by 0.4 eV, and formation energies in both HSE06 and r²SCAN by 0.2, apart from two sites in Si₃N₄. Where we compared them, HSE06's gaps of such cells lay from about 1.5 eV under measured ones (SiO₂ and AlN) to about 1 over (Nb₂O₅), so whether a level near an edge is in a real film's gap isn't settled.", "check_against_measurements": "In HSE06, eleven vertical levels in amorphous oxides were 0.9 eV from measured absorption, photoemission and detrapping energies (root mean square), which misses our bar of 0.6, though an absorption also has the attraction that these leave out. The error in a change was 1.2 eV, against 2.1 for predicting none. HSE06's thermodynamic levels in two silicate glasses failed against redox potentials in melts: under 80% of pairs were in order, and changes were worse than predicting none. A melt compensates each charge and these cells don't, and the errors follow the defect's charge, by about 1 eV for each unit.", "definitions": "A level is the Fermi level at which two relaxed charges are equal in energy, whatever barrier lies between them. A vertical level keeps the atoms of its first charge, and has no attraction between electron and hole. Each method's edges are its own highest filled and lowest empty levels of the same cell with nothing added. They can be tail states, and they and the film's own traps can lie on the miscoordinated atoms that a fast quench leaves. U is the level at which a charge gains an electron less that at which it loses one. It is given only at sites where every carrier is on or beside the defect, so its mean needn't be the difference of the mean levels. A carrier counts as spread if under about half of it lies in a sphere of 15 atoms' volume. So small a cell can't hold a shallow, hydrogen-like state. A state with no unpaired electron is spin-restricted. Each method has its own state of each charge, which is the lowest that it found, except that one with a spread carrier has to be 0.7 eV lower to count, and one with a carrier trapped elsewhere 0.5 eV. Charges that weren't tried can be lower, as the film itself can trap further carriers. A bond is any contact within 0.45 Å of the covalent radii's sum that no third atom bridges at over 80°. Formation energies have the Fermi level at the method's own valence edge, and exchange atoms with O₂ molecules. They leave out what the glass itself gained, where undoing the defect shows a gain. That as first relaxed is of the vacancy where it was made, with no search. An atom's spin or share is that in its Voronoi cell.", "charges_tried": ["+2", "+1", "0", "−1", "−2"], "site": "6 of 12", "place_angstrom": [6.68, 10.76, 0.66], "bonds_of_the_O_that_was_there_in_r2scan": "Zr at 2.04, Zr at 2.09, Zr at 2.09 Å", "the_host_cells_atoms_by_number_of_bonds_in_r2scan": {"O": {"2": 3, "3": 46, "4": 23}, "Zr": {"5": 1, "6": 15, "7": 19, "8": 1}}, "structure_before_relaxing_made_from_the_r2scan_host": {"lattice_angstrom": [[10.994, 0.081, 0.074], [0.081, 10.905, 0.126], [0.074, 0.126, 11.398]], "positions_angstrom": {"O1": [4.86, 6.27, 2.72], "O2": [1.33, 9.78, 9.16], "O3": [1.56, 4.63, 2.19], "O4": [8.63, 9.08, 5.44], "O5": [1.15, 8.59, 0.86], "O6": [3.17, 3.55, 7.18], "O7": [1.29, 1.63, 1.76], "O8": [3.25, 0.79, 4.55], "O9": [8.78, 1.88, 11.35], "O10": [1.94, 6.89, 8.3], "O11": [4.23, 0.2, 7.14], "O12": [4.74, 4.0, 4.58], "O13": [1.36, 8.25, 5.72], "O14": [10.68, 7.02, 3.38], "O15": [9.12, 9.49, 0.29], "O16": [6.85, 5.17, 5.95], "O17": [9.93, 2.84, 2.06], "O18": [4.96, 5.86, 8.53], "O19": [7.55, 9.6, 9.31], "O20": [2.74, 5.62, 5.71], "O21": [7.05, 10.8, 6.62], "O22": [7.15, 7.21, 10.56], "O23": [6.08, 8.7, 4.34], "O24": [2.41, 1.27, 8.63], "O25": [8.53, 10.79, 3.04], "O26": [8.61, 3.41, 7.22], "O27": [5.68, 0.13, 3.44], "O28": [7.58, 5.42, 1.07], "O29": [0.25, 1.06, 4.26], "O30": [7.29, 3.99, 10.38], "O31": [9.87, 10.48, 9.27], "O32": [3.7, 9.11, 5.3], "O33": [3.99, 8.4, 8.26], "O34": [10.1, 6.32, 1.08], "O35": [4.88, 6.81, 5.82], "O36": [9.74, 4.17, 11.08], "O37": [2.22, 6.03, 0.09], "O38": [5.79, 3.35, 7.77], "O39": [5.4, 1.76, 5.48], "O40": [8.26, 4.4, 3.23], "O41": [3.13, 10.69, 11.05], "O42": [10.56, 3.95, 4.82], "O43": [4.65, 7.76, 10.76], "O44": [3.84, 3.52, 2.21], "O45": [0.65, 4.57, 8.17], "O46": [1.56, 3.14, 10.99], "O47": [7.77, 1.54, 8.84], "O48": [0.28, 0.12, 0.01], "O49": [0.97, 2.34, 6.91], "O50": [8.19, 2.13, 5.07], "O51": [9.76, 0.25, 6.69], "O52": [10.43, 7.45, 10.1], "O53": [9.17, 5.47, 8.89], "O54": [4.88, 5.27, 11.4], "O55": [10.93, 6.08, 6.26], "O56": [7.51, 7.74, 2.2], "O57": [3.2, 4.48, 9.71], "O58": [2.13, 3.36, 4.54], "O59": [9.99, 8.19, 7.39], "O60": [2.49, 6.91, 3.2], "O61": [8.65, 6.5, 4.8], "O62": [4.62, 2.54, 10.69], "O63": [10.85, 9.64, 4.29], "O64": [10.77, 2.22, 9.39], "O65": [2.59, 9.57, 2.97], "O66": [6.43, 2.47, 2.07], "O67": [5.2, 10.3, 9.78], "O68": [3.85, 0.82, 1.68], "O69": [1.78, 10.8, 6.7], "O70": [5.13, 8.7, 1.71], "O71": [6.96, 8.06, 7.41], "Zr72": [1.81, 3.17, 8.94], "Zr73": [4.86, 4.76, 6.45], "Zr74": [8.81, 6.31, 2.68], "Zr75": [0.59, 2.77, 3.28], "Zr76": [10.78, 2.15, 0.3], "Zr77": [8.27, 11.0, 10.63], "Zr78": [2.06, 10.68, 1.35], "Zr79": [8.59, 9.63, 7.56], "Zr80": [4.85, 0.69, 11.36], "Zr81": [5.99, 8.37, 9.26], "Zr82": [1.09, 4.3, 6.12], "Zr83": [8.92, 3.3, 9.26], "Zr84": [1.01, 6.73, 1.73], "Zr85": [5.31, 10.55, 5.5], "Zr86": [2.97, 1.64, 6.38], "Zr87": [1.74, 10.13, 4.79], "Zr88": [10.83, 6.56, 8.28], "Zr89": [9.38, 0.24, 4.6], "Zr90": [4.16, 8.17, 3.35], "Zr91": [8.58, 4.17, 5.24], "Zr92": [4.9, 2.08, 3.3], "Zr93": [6.91, 7.29, 5.61], "Zr94": [7.09, 1.93, 6.89], "Zr95": [8.93, 6.11, 10.81], "Zr96": [6.99, 9.75, 2.47], "Zr97": [0.28, 0.51, 7.99], "Zr98": [10.95, 9.33, 10.79], "Zr99": [10.35, 7.87, 5.25], "Zr100": [8.01, 3.36, 1.32], "Zr101": [3.33, 10.3, 8.94], "Zr102": [2.94, 4.11, 0.49], "Zr103": [3.01, 7.53, 6.56], "Zr104": [3.26, 4.99, 3.58], "Zr105": [5.44, 4.09, 9.67], "Zr106": [3.37, 6.56, 9.74], "Zr107": [5.81, 6.78, 0.9]}}, "gap_in_hse06_ev": 5.24, "gap_in_r2scan_ev": 4.07, "levels": [{"charges": "+2/+1", "above_valence_edge_in_hse06_ev": 4.39, "below_conduction_edge_in_hse06_ev": 0.85, "above_valence_edge_in_r2scan_ev": 3.52}, {"charges": "+1/0", "above_valence_edge_in_hse06_ev": 4.4, "below_conduction_edge_in_hse06_ev": 0.84, "above_valence_edge_in_r2scan_ev": 3.71}, {"charges": "0/−1", "above_valence_edge_in_hse06_ev": 4.76, "below_conduction_edge_in_hse06_ev": 0.48, "above_valence_edge_in_r2scan_ev": 3.84}, {"charges": "−1/−2", "above_valence_edge_in_hse06_ev": 4.56, "below_conduction_edge_in_hse06_ev": 0.68, "above_valence_edge_in_r2scan_ev": 3.69, "notes_on_hse06": ["Here a carrier lies mainly on the film's atoms beyond the defect's first neighbours at charge −2, in a trap that the film has anyway or that the defect made, or the defect has moved."]}, {"charges": "0/−2", "above_valence_edge_in_hse06_ev": 4.66, "below_conduction_edge_in_hse06_ev": 0.58, "above_valence_edge_in_r2scan_ev": 3.77, "notes_on_hse06": ["Here a carrier lies mainly on the film's atoms beyond the defect's first neighbours at charge −2, in a trap that the film has anyway or that the defect made, or the defect has moved."]}], "vertical_levels": [{"from_charge": "+1", "to_charge": "+2", "above_valence_edge_in_hse06_ev": 3.18, "below_conduction_edge_in_hse06_ev": 2.06}, {"from_charge": "0", "to_charge": "+1", "above_valence_edge_in_hse06_ev": 2.79, "below_conduction_edge_in_hse06_ev": 2.45}, {"from_charge": "−1", "to_charge": "0", "above_valence_edge_in_hse06_ev": 3.73, "below_conduction_edge_in_hse06_ev": 1.51}], "u_by_charge_in_hse06_ev": {"+1": 0.01, "0": 0.36}, "neutral_formation_energy_as_first_relaxed_in_hse06_ev": 6.65, "neutral_formation_energy_as_first_relaxed_in_r2scan_ev": 6.81, "states_in_hse06": [{"charge": "+2", "unpaired_electrons": 0, "lowest_of_the_charges_tried_at_fermi_levels": "below 4.39 eV", "formation_energy_in_hse06_ev": -2.95, "formation_energy_in_r2scan_ev": -1.25, "correction_included_in_hse06_ev": 0.19, "O_atoms_that_moved_over_1.2_angstrom_and_may_have_moved_the_defect": 1, "unpaired_electrons_tried_in_either_method": [0], "starts": {"HSE06": 1, "r²SCAN": 10}, "largest_force_ev_per_angstrom": 0.022, "relaxed_positions_of_atoms_that_moved_over_0.15_angstrom": {"O11": [4.25, 0.15, 7.31], "O18": [5.1, 6.01, 8.67], "O19": [7.18, 9.66, 9.23], "O30": [7.22, 3.82, 10.43], "O33": [4.04, 8.48, 8.39], "O35": [4.91, 6.83, 5.98], "O39": [5.31, 1.77, 5.62], "O41": [3.69, 10.82, 11.03], "O43": [4.79, 7.85, 10.75], "O48": [0.49, 0.11, -0.16], "O62": [4.45, 2.75, 10.76], "O66": [6.24, 2.32, 1.78], "O67": [6.71, 10.79, 12.0], "O68": [3.8, 0.94, 1.88], "O71": [7.17, 7.88, 7.38], "Zr78": [2.21, 10.67, 1.22], "Zr80": [5.12, 1.25, 11.85], "Zr81": [6.11, 7.94, 9.15], "Zr92": [4.78, 2.1, 3.46]}}, {"charge": "+1", "unpaired_electrons": 1, "carriers": "on or beside the defect", "lowest_of_the_charges_tried_at_fermi_levels": "above 4.39 eV and below 4.40 eV", "formation_energy_in_hse06_ev": 1.44, "formation_energy_in_r2scan_ev": 2.27, "correction_included_in_hse06_ev": 0.03, "O_atoms_that_moved_over_1.2_angstrom_and_may_have_moved_the_defect": 1, "atoms_with_most_spin": [{"atom": "Zr81", "spin": 0.36, "from_where_the_vacancy_was_made_angstrom": 4.1, "bonds": "O at 2.04, O at 2.09, O at 2.10, O at 2.10, O at 2.23, O at 2.40 Å"}, {"atom": "Zr101", "spin": 0.29, "from_where_the_vacancy_was_made_angstrom": 4.5, "bonds": "O at 2.04, O at 2.06, O at 2.09, O at 2.09, O at 2.15 Å"}], "unpaired_electrons_tried_in_either_method": [1], "starts": {"HSE06": 1, "r²SCAN": 23}, "largest_force_ev_per_angstrom": 0.018, "relaxed_positions_of_atoms_that_moved_over_0.15_angstrom": {"O11": [4.3, 0.12, 7.29], "O18": [5.05, 5.99, 8.64], "O19": [7.33, 9.67, 9.25], "O39": [5.33, 1.77, 5.62], "O41": [3.67, 10.86, 11.09], "O48": [0.48, 0.11, -0.12], "O62": [4.49, 2.75, 10.78], "O66": [6.25, 2.33, 1.78], "O67": [6.74, 10.8, 12.01], "O68": [3.81, 0.97, 1.9], "Zr78": [2.22, 10.68, 1.24], "Zr80": [5.12, 1.23, 11.85], "Zr81": [6.0, 8.13, 9.16], "Zr86": [3.05, 1.59, 6.51], "Zr92": [4.8, 2.11, 3.46], "Zr101": [3.41, 10.31, 9.09]}}, {"charge": "0", "unpaired_electrons": 0, "carriers": "on or beside the defect", "lowest_of_the_charges_tried_at_fermi_levels": "above 4.40 eV and below 4.66 eV", "formation_energy_in_hse06_ev": 5.84, "formation_energy_in_r2scan_ev": 5.98, "O_atoms_that_moved_over_1.2_angstrom_and_may_have_moved_the_defect": 2, "other_minima": [{"uncorrected_energy_over_this_in_hse06_ev": 0.19, "unpaired_electrons": 2}, {"uncorrected_energy_over_this_in_hse06_ev": 0.81, "unpaired_electrons": 0}], "unpaired_electrons_tried_in_either_method": [0, 2], "starts": {"HSE06": 3, "r²SCAN": 35}, "largest_force_ev_per_angstrom": 0.041, "relaxed_positions_of_atoms_that_moved_over_0.15_angstrom": {"O41": [5.04, 10.28, 9.87], "O48": [0.42, 0.14, -0.07], "O67": [6.74, 10.83, 12.04]}}, {"charge": "−1", "unpaired_electrons": 1, "carriers": "on or beside the defect", "formation_energy_in_hse06_ev": 10.6, "formation_energy_in_r2scan_ev": 9.83, "correction_included_in_hse06_ev": 0.13, "O_atoms_that_moved_over_1.2_angstrom_and_may_have_moved_the_defect": 1, "atoms_with_most_spin": [{"atom": "Zr80", "spin": 0.64, "from_where_the_vacancy_was_made_angstrom": 2.1, "bonds": "O at 2.02, O at 2.05, O at 2.05, O at 2.09 Å"}, {"atom": "Zr81", "spin": -0.28, "from_where_the_vacancy_was_made_angstrom": 4.0, "bonds": "O at 2.00, O at 2.07, O at 2.10, O at 2.10, O at 2.23, O at 2.46 Å"}, {"atom": "Zr77", "spin": 0.26, "from_where_the_vacancy_was_made_angstrom": 2.0, "bonds": "O at 2.03, O at 2.07, O at 2.08, O at 2.10, O at 2.22, O at 2.26 Å"}], "other_minima": [{"uncorrected_energy_over_this_in_hse06_ev": -0.12, "unpaired_electrons": 1, "carriers": "some trapped elsewhere in the film"}], "unpaired_electrons_tried_in_either_method": [1], "starts": {"HSE06": 2, "r²SCAN": 44}, "largest_force_ev_per_angstrom": 0.01, "relaxed_positions_of_atoms_that_moved_over_0.15_angstrom": {"O18": [5.05, 5.95, 8.66], "O19": [7.37, 9.63, 9.23], "O41": [3.29, 10.6, 11.07], "O62": [4.45, 2.73, 10.82], "O67": [6.68, 10.79, 12.13], "Zr77": [8.06, 11.06, 10.57], "Zr80": [4.92, 0.83, 11.33], "Zr81": [6.02, 8.15, 9.19]}}, {"charge": "−2", "unpaired_electrons": 0, "carriers": "some trapped elsewhere in the film", "lowest_of_the_charges_tried_at_fermi_levels": "above 4.66 eV", "formation_energy_in_hse06_ev": 15.16, "formation_energy_in_r2scan_ev": 13.52, "correction_included_in_hse06_ev": 0.38, "O_atoms_that_moved_over_1.2_angstrom_and_may_have_moved_the_defect": 1, "trapped_pairs": [{"what": "a pair of electrons", "mainly_on": [{"atom": "Zr73", "share": 0.16, "from_where_the_vacancy_was_made_angstrom": 7.5, "bonds": "O at 2.14, O at 2.15, O at 2.20, O at 2.23, O at 2.23, O at 2.45, O at 2.45 Å"}, {"atom": "Zr103", "share": 0.14, "from_where_the_vacancy_was_made_angstrom": 7.5, "bonds": "O at 2.07, O at 2.14, O at 2.14, O at 2.19, O at 2.19, O at 2.19 Å"}, {"atom": "Zr106", "share": 0.11, "from_where_the_vacancy_was_made_angstrom": 6.0, "bonds": "O at 2.07, O at 2.07, O at 2.11, O at 2.17, O at 2.23, O at 2.30, O at 2.81 Å"}]}], "unpaired_electrons_tried_in_either_method": [0], "starts": {"HSE06": 1, "r²SCAN": 27}, "largest_force_ev_per_angstrom": 0.033, "relaxed_positions_of_atoms_that_moved_over_0.15_angstrom": {"O10": [1.81, 7.09, 8.38], "O18": [5.34, 5.94, 8.73], "O19": [7.39, 9.63, 9.26], "O20": [2.61, 5.62, 5.61], "O67": [6.71, 10.87, 12.03], "Zr73": [4.72, 4.9, 6.61], "Zr81": [6.07, 8.11, 9.23], "Zr106": [3.43, 6.55, 9.55]}}]}